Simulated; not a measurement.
{"formula": "C12H10CdN2O8", "space_group": "P2/c", "property": "point defect", "of": {"defect": "F on O's site", "site": ["O", "4g", 0.0405, 0.1951, 0.6095]}, "method": {"name": "r²SCAN+rVV10 supercell at one k-point, searched from several starting structures in PBEsol, relaxed in VASP, given its energies by single points in our DFT code, corrected for its size, and set against HSE06's band edges", "program": "VASP 6.6.1 for the supercells' structures, with our DFT code for their energies, our DFT code for the band edges and the permittivity, and pydefect 0.10.1 for the correction", "known_error": "Twenty donors' levels were 0.15 eV from measured ones on average, but the seven deeper than 0.1 eV were 0.4 off and the worst 1.4; formation energies were 0.5 eV off for Schottky and Frenkel pairs, nearly all in halides, and a like calculation of neutral oxygen vacancies was 0.8 eV off. All those tests but the oxygen vacancies' had VASP's energies for the supercells, and not our DFT code's. The cells weren't relaxed again in our DFT code, which would usually change the energies only slightly."}, "notes": ["Charges from +1 to −1 were calculated, in a supercell of 132 atoms whose images lie 11.0 Å apart. There, at one mean-value k-point, away from Γ, VASP relaxed 14 defect structures with PBEsol, and then, with r²SCAN+rVV10, the best at each charge that the defect held. A relaxation stops, often at its first step in the second functional, once it is predicted to gain under 4 meV more in the first or 8 meV in the second, and that gain is counted. One that runs out of steps may have up to 50 meV left. The size correction (after Kumagai and Oba) uses a static permittivity of 4.0 to 4.6 by axis. Of three sites it is on the one that is lowest at a charge of +1, by 1.21 and 1.62 eV in PBEsol. Its other charges were started only there, and on another site its levels may differ. Of the four sites that O has, only three were calculated.", "The remaining notes are on the crystal's structure and ground state.", "The gap in r²SCAN+rVV10 is typically 20 to 30% too narrow, by our tests."], "caution": "Some of these results are doubtful; see the notes after them.", "values": {"host_band_gap_eV": 3.53, "stable_charges": [1], "further_charges_may_be_stable": true, "transition_levels": [], "formation_energy_with_fermi_level_at_valence_band_top_eV": {"+1": -1.0}, "formation_energy_with_fermi_level_in_mid_gap_eV": 0.77, "growth_for_these_energies": {"chemical_potentials_from_elements_at_0_K_eV": {"F": -3.6, "O": -2.37}, "in_equilibrium_with": ["the phases into which the crystal would decompose, in its place", "elemental C", "solid (NH₄)₄(CO₃)(HCO₃)₂·H₂O from the Materials Project", "solid H₂O from the Materials Project", "solid NH₄F from the Materials Project", "solid NH₄HCO₃ from the Materials Project"]}}, "structure": {"cell": {"a": 8.299, "b": 7.274, "c": 10.585, "beta": 93.49}, "sites": [["N", "4g", 0.3508, 0.131, 0.1302], ["H", "4g", 0.0816, 0.2535, 0.5337], ["H", "4g", 0.1197, 0.1005, 0.6403], ["H", "4g", 0.2014, 0.071, 0.9725], ["H", "4g", 0.3559, 0.3565, 0.5916], ["H", "4g", 0.3853, 0.2082, 0.8222], ["Cd", "2e", 0, 0.5786, 0.25], ["C", "4g", 0.2555, 0.3874, 0.3465], ["C", "4g", 0.3155, 0.1327, 0.0033], ["C", "4g", 0.4042, 0.2921, 0.3996], ["C", "4g", 0.4191, 0.2116, 0.9226], ["C", "4g", 0.4377, 0.2908, 0.5297], ["C", "4g", 0.488, 0.2137, 0.1806], ["O", "4g", 0.0405, 0.1951, 0.6095], ["O", "4g", 0.1315, 0.388, 0.41], ["O", "4g", 0.253, 0.0512, 0.2042], ["O", "4g", 0.2604, 0.4717, 0.2428]], "relaxed_in": "r²SCAN+rVV10", "starting_structure": "a measured one from the Crystallography Open Database"}, "ground_state": {"method": "r²SCAN+rVV10", "program": "our DFT code", "energy_above_hull_meV_per_atom": 294, "magnetic_order": "none"}, "notes_on_the_results": {"notes": ["Aligned by the mean electrostatic potential, HSE06's valence-band top lies 0.46 eV below r²SCAN+rVV10's, and its conduction-band bottom 0.39 eV above r²SCAN+rVV10's, whose gap is 2.68 eV with the supercell's settings. Unless it is said below, a deep level stays put while those edges move, so its depth changes by that edge's shift.", "The formation energies and levels are from single points in our DFT code with r²SCAN+rVV10, at the same k-point, on the structures that VASP relaxed: the perfect cell's and the defect's at charges of +1 and −1. The elements' energies are our DFT code's too, as the chemical potentials are. The structures, the spins and the orbitals that decide which states count are VASP's. So are r²SCAN's own gap and band edges above.", "At a charge of +1, it has 2 H at 1.35 to 1.39 Å, where O had 2 H at 0.99 Å, and lies 0.4 Å off the site. At a charge of −1, it has 1 H at 1.78 Å and 1 Cd at 2.08 Å, where O had 2 H at 0.99 Å and 1 Cd at 2.26 Å (of which 2 H are now 2.34 to 2.38 Å away), and lies 1.1 Å off the site, and one H atom has moved 1.1 Å off its site.", "By these energies the crystal can't form from H₂, N₂ and O₂ at 1000 K and 1 bar (−0.71 eV for H, −1.03 eV for N and −1.10 eV for O), so, of the growths that its competing phases allow, the one that needs the least of those gases is taken, whether or not it is the best. These energies put the crystal 294 meV per atom above its competing phases of other formulas, so it is taken as level with them, which narrows the chemical potentials' range or fixes them.", "These further numbers aren't settled. With a calculated band mass of 3.2 free-electron masses, a hydrogen-like model would bind the electron at a charge of 0 by roughly 2.4 eV, though it doesn't hold for so tight an orbit.", "At a charge of −1, but for the move of the conduction-band bottom to HSE06's, electrons are bound hardly more deeply than in the perfect crystal, if at all, and may lie on the host. So that charge isn't counted. Whether a charge more negative than +1 is stable isn't known, since that turns on an energy that this method can't give.", "These numbers aren't settled, and are only for information. With the Fermi level at the valence-band top, the formation energy came out at 5.38 eV at a charge of −1. Counted from the valence-band top, the runs put the level (+1/−1) at 3.19 eV.", "With the Fermi level less than 1.00 eV above the valence-band top its energy is below zero, so it would form until it had pushed the Fermi level back. No growth is in equilibrium with so unstable a crystal. Its own atoms' chemical potentials are on average 0.29 eV higher than those that are used, and one element's may be many times that, which would shift the formation energies, but not the levels. The supercell's shape and volume were held, and the strain around this F reaches its images, so the formation energies may be too high or too low.", "Only the nearest neighbours are listed, so longer bonds may be left out. HSE06 often makes so wide a gap too narrow, by a few tenths of an eV or, in the widest, by over 2 eV, so levels may lie further from one edge or both than is given, and one just inside the true gap may be missed. The edges' error also passes into the formation energies of charged states, and of those with a shallow or localised carrier.", "The remaining notes are on the crystal's structure and ground state.", "Its volume ends 6% smaller than in the measured structure from which it began. The calculation leaves out thermal and zero-point expansion."]}, "run_times": {"this_property": ["Our DFT code, r²SCAN single point, 2 runs (66 atoms): 14 s (18 k-points) and 15 s (75 k-points) on 16 vCPUs (AMD EPYC).", "Our DFT code, r²SCAN single point with band energies, 4 runs (66 atoms): from 11 s (18 k-points, bands at 10 k-points) to 20 s (18 k-points, bands at 46 k-points) on 16 vCPUs, summing to 62 s.", "Our DFT code, HSE06 single point with band energies (66 atoms, 18 k-points, bands at 3 k-points): 5.5 min on 32 vCPUs (Intel Xeon).", "Our DFT code, r²SCAN DFPT Γ-point phonons, permittivity and Born charges with their ground state (66 atoms, 24 k-points, further k-points of its own for the field's response): 4.6 min on 16 vCPUs (Intel Xeon).", "pydefect, finite-size charge corrections, 14 runs: 2 to 4 s each on 4 vCPUs, summing to 42 s.", "Our DFT code, r²SCAN+rVV10 single point, 3 runs (132 atoms, 1 k-point): from 29 s to 34 s (charged cell) on 4 vCPUs (Intel Xeon), summing to 94 s.", "Our DFT code, r²SCAN+rVV10 single point with band energies (66 atoms, 36 k-points, bands at 4 k-points): 1.9 min on 4 vCPUs (Intel Xeon).", "Its runs, timed or not, include those on the perfect crystal, and any on an element, but not those behind its hull of competing phases."]}}